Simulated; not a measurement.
{"step": "SiHCl3* → SiHCl2* + Cl*", "covered_by": "CH2CHCH2*, 6 in the cell, or 3.8 a nm²", "face": "MnP-type RhSi(011)", "about": "Part of a network of reactions for the thermal atomic layer deposition of RhSi on itself. The slab was cut from the crystal at rev-vdW-DF2's lattice (a = 5.570, b = 3.107, c = 6.393 Å), and is 7.0 Å thick, with its lowest 50% of atoms held and Si outermost. In rev-vdW-DF2 it had the lowest surface energy of 38 endings of 9 low-index faces that aren't polar, each in its smallest cell, at chemical potentials midway between those of the film's equilibria with its two neighbouring solids. In rev-vdW-DF2's tests of this slab with Cl, CO and an adatom, a finer k-mesh than the energies' moved an energy of adsorption by up to 0.02 eV (1.2%), and more held layers by 0.05 eV (3.8%), where the percentages are of those energies' mean size. The film is taken to be this form of the crystal, though it may grow in another, or be amorphous.", "method": "Plane-wave PAW DFT in our DFT code. rev-vdW-DF2 made the structures and vibrations, from starts that learned potentials proposed, and r²SCAN+rVV10, optB88-vdW and RPBE are single points on those structures. optB88-vdW is close kin to rev-vdW-DF2, so their agreement shows little. RPBE has no dispersion, so it binds large fragments too weakly, to the slab and to each other. A star marks what is adsorbed. Energies are electronic, with no zero-point energy unless they say so. PET-MAD ran with D3 dispersion. The slab is Rh48Si48, with its lowest 48 atoms held, in a cell of 1.58 nm² by 25 Å, with a dipole correction. Its k-mesh is 2×2 shifted for structures and 2×2 shifted for energies, which are extrapolated from a Gaussian smearing of 0.2 eV. Each energy had a search for lower electronic states. rev-vdW-DF2's also tested for a magnet, and the other methods have spin only where it found one. In a bond or a structure the slab's atoms are marked (s) and the layer's (l), and z is from the slab's highest atom under the layer alone. Atoms count as bonded within 1.22 times the sum of their covalent radii plus 0.1 Å, and hollows of different stacking aren't told apart. Wavenumbers are with the slab held still, so by the reduced mass the stretch of a bond to one of its atoms is too low, by up to about half where that atom is much the lighter. The layer is held still too, so the stretch of a heavy atom's bond to one of its light atoms can be several times too low. The layer's copies are spectators, and whatever the equation names is added to them. Every structure has that same count, which stay whole on the slab but are arranged anew, and its energy is taken against the layer alone, as its own search arranged it, which needn't be the lowest way. What is added can squeeze the spectators into the rest of a small cell, which can cost more than on a wide face at this coverage. Only a metal atom that is added, bare or in a complex, may bond to spectators, and not if one of its ligands is their like. Any other bond to one counts as another species, and so as another step. Whether such a layer would form, or last at a process's temperature, isn't tested here. Each reactant and product is at its lowest found, in a cell of its own with the whole layer. But SiHCl3* was sought by landing the free molecule, so a lower form may lie behind a barrier. A path may pass through such a form, and the values still count from the given one.", "the_layer_alone_in_rev-vdW-DF2": {"copies_by_their_bonds": {"C to 1 Rh (×2); C to 1 Si": 3, "C to 1 Si": 2, "C to 1 Rh; C to 1 Si (×2)": 1}}, "search": "The learned potential PET-MAD began 18 scans and 40 guesses with the bonds half made, tried tops in 48 further arrangements of the spectators, and refined the lowest. DFT tried 2 of its lowest paths, and a lower one may exist. Moves between sites, of the spectators too, are taken to be faster than the step.", "known_errors": ["Against 15 barriers of small molecules on Ru, Rh, Ir and NiAl, derived from measurements (three are those of functionals that match molecular beams, one of them RPBE), the mean absolute error was 0.41 eV (46% of the mean size) in rev-vdW-DF2, 0.50 (55%) in r²SCAN+rVV10, 0.35 (39%) in optB88-vdW and 0.16 (18%) in RPBE. On average rev-vdW-DF2 put the 7 from the gas 0.56 eV (77%) too low, the 5 splittings on the surface 0.29 eV (31%) too low and the 3 recombinations 0.28 eV (22%) too high. In rev-vdW-DF2, 29 differences between them of over 0.2 eV (0.87 on average) were 58% off, and 86% had the right sign. So rev-vdW-DF2 missed our pass mark (0.2 eV and 25%, with differences under 50% off and 85% right in sign). RPBE met it. Trends between faces are barely tested. No measured case had a halogen, a precursor or a large ligand, or was on Mo or a silicide.", "That check is of clean faces. Among spectators only two values were checked, water's binding among O on Ru and CO's barrier to burning among O on Rh (with 0.44 of a layer, against the measured 0.5), and the mean absolute error was 0.18 eV (20% of the mean size) in rev-vdW-DF2, 0.33 (37%) in r²SCAN+rVV10, 0.18 (21%) in optB88-vdW and 0.27 (30%) in RPBE. These are too few for a pass.", "A lower arrangement may exist. A fragment that is no step's reactant has seldom had such a start.", "Of 161 random states and tops on covered faces, a search twice as long from another seed found one lower by over 0.1 eV for 29 (18%), by 1.12 eV at most, and only a higher one for 25. It found one for 1 of the 2 that had none.", "In 14 random cases with no spin in the narrower cells, VASP's r²SCAN+rVV10 gave the saddles' heights over their two ends within 0.008 eV of this program's on average (1.0% of their mean size), and 0.04 eV at worst."], "outcome": "The top is a saddle that was converged on DFT's forces, with a negative curvature along its mode. DFT relaxations from its two sides gave the structures before and after it. Those could stop at 0.05 eV/Å, so either may be a shelf and no true minimum. The saddle's mode hardly changes the reacting Cl–Si distance, so it's mainly another motion, such as a turn, a slide or an approach to the slab.", "top_above_the_reactants_eV": {"covered": {"rev-vdW-DF2": 0.61, "r²SCAN+rVV10": 0.56, "optB88-vdW": 0.44, "RPBE": 0.93, "range": "0.49 eV, 77% of their mean size (0.17 eV without RPBE)"}}, "top_above_the_free_molecule_eV": {"covered": {"r²SCAN+rVV10": 0.06, "optB88-vdW": -0.24, "RPBE": 0.91, "signs": "differ"}}, "rates": {"about": "By transition-state theory, at kT/h over the highest in free energy of the top and the two sides, with no tunnelling, diffusion or count of equivalent paths. Where two fragments meet, a constant is per site, and is to be multiplied by both coverages. The adsorbate's atoms vibrate harmonically on a rigid slab, with imaginary modes and those under 50 cm⁻¹ raised to that, which understates the entropy of what is loosely bound. They leave out the layer's own vibrations and the entropy of its arrangements. The products apart have no energy here, so no rise to them is counted.", "°C": [200, 300, 400], "forward": {"rev-vdW-DF2_zero_point_change_to_the_top_eV": -0.05, "rev-vdW-DF2_prefactor_over_the_top_at_300_°C_per_s": "4.6e+11", "log10_rate_constant_per_s": {"rev-vdW-DF2": [5.7, 6.8, 7.5], "r²SCAN+rVV10": [6.2, 7.2, 7.9], "optB88-vdW": [7.5, 8.2, 8.8], "RPBE": [2.2, 3.9, 5.1], "range": [5.3, 4.3, 3.7], "range_without_RPBE": [1.8, 1.4, 1.3]}}, "from_the_gas": {"about": "Of an ideal gas that is trapped at every collision, and then either leaves or takes this step, on 15 sites a nm². It assumes a free way to where the path begins, which may be a ready hole in the layer, so the real chance may be orders of magnitude lower.", "collisions_per_site_and_s_at_10_Pa": [6900.0, 6300.0, 5800.0], "log10_chance_per_collision_if_the_way_in_is_free": {"rev-vdW-DF2": [-5.4, -5.1, -4.9], "r²SCAN+rVV10": [-5.1, -4.9, -4.7], "optB88-vdW": [-1.9, -2.2, -2.4], "RPBE": [-14.1, -12.3, -11.0], "range": [12.2, 10.1, 8.6], "range_without_RPBE": [3.5, 2.9, 2.5]}}}, "in_rev-vdW-DF2": {"apart": {"SiHCl3*": "it lies clear of the slab"}, "along_the_path": {"before": {"eV_against_the_top_on_the_structures_mesh": -0.16, "parting_Cl1–Si2_Å": 2.05, "bonded": "no bond to the slab"}, "top": {"eV_against_the_top_on_the_structures_mesh": 0.0, "parting_Cl1–Si2_Å": 2.08, "bonded": "Si to 1 Rh; H to 1 Rh"}, "after": {"eV_against_the_top_on_the_structures_mesh": -1.25, "parting_Cl1–Si2_Å": 3.56, "bonded": "Cl to 1 Si; Si to 2 Rh; H to 2 Rh and 1 Si"}}, "at_the_top": {"bonds_to_the_slab_Å": {"Si2–Rh(s)": [2.98], "H3–Rh(s)": [1.79]}, "own_bonds_Å": {"Cl1–Si2": 2.08, "Si2–H3": 1.57, "Si2–Cl4": 2.07, "Si2–Cl5": 2.06}, "bader_charge_e": -0.13, "bader_charges_e": {"Cl1": -0.73, "Si2": 2.6, "H3": -0.53, "Cl4": -0.72, "Cl5": -0.74}, "work_function_eV": {"the_layer_alone": 4.11, "with_it": 4.49}, "wavenumbers_cm-1": "89i 44 60 76 86 103 164 189 205 392 420 509 531 1052 1622", "to_the_nearest_spectators_Å": ["Cl1–H(l) 2.66", "Cl5–H(l) 2.70", "Cl4–H(l) 2.73"], "structure_Å": "Cl1 0.00 0.00 2.61; Si2 1.98 0.51 2.24; H3 2.46 -0.47 1.12; Cl4 2.96 -0.14 3.95; Cl5 2.20 2.56 2.38; Rh(s) 2.95 0.03 -0.53; H(l) -1.01 2.38 2.02; H(l) 4.85 2.05 2.44; H(l) 4.57 -1.42 2.15"}}, "notes": ["SiHCl3* is bound differently on the clean face (H to 1 Rh), so the two faces' values are of unlike states.", "The clean face's top is no saddle.", "Past the top further bonds part, to give SiCl2* + Cl* + H*, so the path doesn't end at the equation's products."], "doubts": ["The barrier to getting through the layer from the gas has no estimate here, and may be what limits this step."], "run_times": ["a search for a fragment's layers with the learned potential PET-MAD (208 atoms): 9,397 s on 16 vCPUs (AMD EPYC).", "anneals by molecular dynamics, and relaxations with a learned potential, and not DFT (144 atoms): 62 s on one shared H100.", "relaxations with a learned potential, and not DFT (144 atoms): 2 s on one shared H100.", "rev-vdW-DF2 relaxation of a slab in our DFT code, 5 runs (144 atoms): 214 to 348 s each on 16 vCPUs (AMD EPYC).", "rev-vdW-DF2 single point on a slab in our DFT code, with a search for lower electronic states, 3 runs (144 to 149 atoms): 33 to 558 s each on 16 vCPUs (AMD EPYC, Intel Xeon).", "a search for a fragment's poses with the learned potential PET-MAD (101 atoms): 666 s on 16 vCPUs (AMD EPYC).", "a search for a step's saddles with the learned potential PET-MAD, 2 runs (101 to 149 atoms): 2,792 to 3,069 s each on 16 vCPUs (AMD EPYC, Intel Xeon).", "a search for a fragment's poses among spectators with the learned potential PET-MAD (149 atoms): 685 s on 16 vCPUs (AMD EPYC).", "rev-vdW-DF2 search for a saddle and its ends in our DFT code, with the learned potential PET-MAD choosing the steps (149 atoms): 1,714 s on 16 vCPUs (Intel Xeon).", "r²SCAN+rVV10 single point on a slab in our DFT code, with a search for lower electronic states, 2 runs (144 to 149 atoms): 168 to 297 s each on 16 vCPUs (AMD EPYC).", "optB88-vdW single point on a slab in our DFT code, with a search for lower electronic states, 2 runs (144 to 149 atoms): 72 to 88 s each on 16 vCPUs (AMD EPYC, Intel Xeon).", "RPBE single point on a slab in our DFT code, with a search for lower electronic states, 2 runs (144 to 149 atoms): 35 to 48 s each on 16 vCPUs (AMD EPYC).", "rev-vdW-DF2 force constants of an adsorbate by finite differences in our DFT code (149 atoms): 1,382 s on 16 vCPUs (Intel Xeon)."]}